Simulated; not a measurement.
{"formula": "Zr6TiAs2", "space_group": "P-62m", "property": "electric field gradients and quadrupole couplings", "method": {"name": "r²SCAN", "program": "dft", "known_error": "In our tests on 74 crystals, 83 quadrupole couplings of various elements lay typically 10% from the measured ones, and within 25% four times in five, though small ones can be far off."}, "notes": ["The gradients are for atoms at rest. Vzz is the tensor's principal value of largest size. A coupling is the size of eQVzz/h, for the isotope's tabulated quadrupole moment Q (Stone, IAEA, INDC(NDS)-0833, 2021). A site's number counts its element's sites in the structure's order."], "caution": "Some of these results are doubtful; see the notes after them.", "structure": {"cell": {"a": 7.425, "c": 3.864}, "sites": [["Zr", "3f", 0.4154, 0, 0], ["Zr", "3g", 0.7477, 0, 0.5], ["Ti", "1a", 0, 0, 0], ["As", "2d", "1/3", "2/3", 0.5]], "relaxed_in": "r²SCAN", "starting_structure": "a calculated one from the Open Quantum Materials Database"}, "values": {"sites": {"Zr1": {"Vzz_1e21_V_per_m2": -9.33, "asymmetry": 0.16, "isotope": "91Zr", "quadrupole_coupling_size_MHz": 39.7, "highest_NQR_line_MHz": 11.8}, "Zr2": {"Vzz_1e21_V_per_m2": -3.34, "asymmetry": 0.1, "isotope": "91Zr", "quadrupole_coupling_size_MHz": 14.2, "highest_NQR_line_MHz": 4.25}, "Ti": {"Vzz_1e21_V_per_m2": 0.69, "asymmetry": 0.0, "isotope": "49Ti", "quadrupole_coupling_size_MHz": 4.12, "highest_NQR_line_MHz": 0.882}, "As": {"Vzz_1e21_V_per_m2": 2.05, "asymmetry": 0.0, "Vzz_axis": "along c", "isotope": "75As", "quadrupole_coupling_size_MHz": 15.4, "highest_NQR_line_MHz": 7.69}}}, "ground_state": {"method": "r²SCAN", "program": "dft", "energy_above_hull_meV_per_atom": 99, "magnetic_order": "none"}, "notes_on_the_results": {"notes": ["By Löwdin's projections, As's p orbital along the axis of Vzz holds 1.30 electrons, and the two across it 1.31 each on average. These counts move charge from anions to cations, so they compare only between sites with like neighbours, and to about 0.03 electron. In our tests an imbalance of under 0.2 electron followed the gradient poorly.", "At Zr1, Zr2 and Ti, a coarser mesh of k-points may change the gradient by up to a quarter, or by 0.04 × 10²¹ V/m² where it is small."]}, "run_times": {"this_property": ["r²SCAN single point with electric field gradients (9 atoms, 2,541 k-points): 11 s on 16 vCPUs (AMD EPYC).", "r²SCAN single point with electric field gradients (9 atoms, 1,377 k-points): 41 s on 4 vCPUs (Intel Xeon).", "r²SCAN single point (9 atoms, 637 k-points): 42 s on 4 vCPUs (Intel Xeon).", "Together these used 8.5 vCPU-minutes."]}}